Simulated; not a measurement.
{"title": "SiH₂* → SiH* + H*, bridging neighbouring atoms of two dimers in one row (Si and Si) on Si(001)-2×1", "sort": "decomposition of an adsorbed fragment", "process": "epitaxy on Si from the vapour, or its doping, pretreatment or contamination", "equation": "SiH₂* → SiH* + H*", "surface": "Si(001)-2×1: rows of dimers, eight to a cell. It is clean but for the reacting site. The site is neighbouring atoms of two dimers in one row (Si and Si), which the group bridges. In the equation, * marks a group on the surface.", "series": [{"series": "decomposition of an adsorbed fragment, as the site changes (reaction: SiH₂* → SiH* + H*; crystal: Si; face: (001)-2×1; cover of the other sites: none)", "what_changes": "the site", "here": "bridging neighbouring atoms of two dimers in one row (Si and Si)"}, {"series": "decomposition of an adsorbed fragment, as the reaction changes (crystal: Si; face: (001)-2×1; cover of the other sites: none; bridging neighbouring atoms of two dimers in one row (Si and Si))", "what_changes": "the reaction", "here": "SiH₂* → SiH* + H*"}, {"series": "decomposition of an adsorbed fragment, as the crystal changes (reaction: SiH₂* → SiH* + H*; face: (001)-2×1; cover of the other sites: none; site: neighbouring atoms of two dimers in one row, bridged)", "what_changes": "the crystal", "here": "Si, bridging neighbouring atoms of two dimers in one row (Si and Si)"}, {"series": "decomposition of an adsorbed fragment, as the crystal changes (reaction: SiH₂* → SiH* + H*; face: (001)-2×1; cover of the other sites: none; strain: that of growth on Si; bridging neighbouring atoms of two dimers in one row (Si and Si))", "what_changes": "the crystal", "here": "Si"}, {"series": "decomposition of an adsorbed fragment, as the site's atoms change (reaction: SiH₂* → SiH* + H*; crystal: Si; face: (001)-2×1; cover of the other sites: none; site: neighbouring atoms of two dimers in one row, bridged)", "what_changes": "the site's atoms", "here": "bridging neighbouring atoms of two dimers in one row (Si and Si)"}, {"series": "decomposition of an adsorbed fragment, as the strain changes (reaction: SiH₂* → SiH* + H*; crystal: Si; face: (001)-2×1; cover of the other sites: none; bridging neighbouring atoms of two dimers in one row (Si and Si))", "what_changes": "the strain", "here": "none"}, {"series": "decomposition of an adsorbed fragment, as the top layers change (reaction: SiH₂* → SiH* + H*; crystal: Si; face: (001)-2×1; cover of the other sites: none; site: neighbouring atoms of two dimers in one row, bridged)", "what_changes": "the top layers", "here": "the crystal's own, bridging neighbouring atoms of two dimers in one row (Si and Si)"}, {"series": "decomposition of an adsorbed fragment, as a guest atom changes (reaction: SiH₂* → SiH* + H*; crystal: Si; face: (001)-2×1; cover of the other sites: none; bridging neighbouring atoms of two dimers in one row (Si and Si))", "what_changes": "a guest atom", "here": "none"}], "method": {"slab": "The slab has 7 atomic layers, and was built at the bulk's r²SCAN+rVV10 lattice constants. Its lowest two layers are held, as is the underside's ending of H. The top's reconstruction and cover were chosen, and weren't tested against others. For this record DFT relaxed all but the 64 held atoms of the slab's 147 (Si₁₁₃H₃₄), in a periodic cell of 15.37 by 15.37 Å at 90° (2.36 nm²) that is 25 Å high.", "dft": "Plane-wave PAW DFT in our DFT code, with a cutoff of 510 eV (around which the plane waves fade out), the single k-point (0.25, 0.25), Gaussian smearing of 0.02 eV and a dipole correction. Structures were converged on r²SCAN+rVV10's own forces, to 0.03 eV/Å unless a doubt says otherwise, by our optimiser, in which a learned potential only chooses the next point. Each energy is then a single point with a search for lower electronic states, magnetic ones included. The values in HSE06-D3(BJ), rev-vdW-DF2 and RPBE are such single points on r²SCAN+rVV10's structures, and not those methods' own minima or saddles. RPBE has no dispersion term, so can put a state that dispersion binds, as it does a large adsorbed molecule, far too high.", "search": "Paths were searched with the potential PET-MAD (PET-MAD-S 1.6, learned from r²SCAN without spin), with D3(BJ) added. From 4 choices of reacting atoms it relaxed 99 poses with the bonds half made, tried to climb from 6 of them to saddles, and drove the bonds from 10 other starts, and found 15 paths, repeats included. The choices were of these sorts: the group's H moves to a surface Si atom that is bonded to its site; the group's H moves to a surface Si atom that is three or more bonds from its site. 4 of the lowest paths were then tried in DFT. The record gives one that runs downhill from the gas if there is one, and otherwise the lowest, preferring those without side reactions. Each saddle has a negative curvature in DFT, and was followed down on both sides. A lower path, or another reaction altogether, may exist.", "zero_point_terms": "They are harmonic, from the vibrations of 8 atoms at and around the reacting bonds, with all the others held. Each is for r²SCAN+rVV10's own states, and needn't suit a method whose value is between others. ", "warnings": "The optimiser's points go through the program's interface for dynamics, which can warn of a trajectory's energy whenever the search jumps to an unrelated structure. A real change of electronic state at a given structure shows against its single point, and is then listed as a doubt."}, "known_errors": ["This sort of step missed our check against measurements. Against a barrier that we estimated from the measured lifetime of SiH₃ on Si(001) and an assumed prefactor, with zero-point terms added and the lowest of our mechanisms, r²SCAN+rVV10 was 0.34 eV too low (36% of its size). On the same structures the error was 0.34 eV (37%) in HSE06-D3(BJ), 0.53 eV (56%) in rev-vdW-DF2, 0.40 eV (43%) in RPBE.", "In 94 random steps of this kind, a second search with two to four times the tries found a path more than 0.1 eV lower, or one with no barrier, in 6, where barriers averaged 1.0 eV. Six slower ones hadn't ended, and neither search can find a mechanism that wasn't among its routes.", "On our structures, mostly of non-metals, VASP's single points repeated 133 of r²SCAN+rVV10's barriers to 0.008 eV on average (1% of their mean size), and 159 reaction energies to 0.012 eV (1%). A finer k-mesh moved such values by under 0.01 eV on average (under 1%), and by 0.17 eV at most.", "Energies are electronic ones, extrapolated to no smearing, with no zero-point, thermal or entropy terms and no spin–orbit coupling. They hold for this slab and coverage, and the slab's size wasn't varied for this case."], "doubts": ["Some of these results are doubtful; see the notes after them."], "reacting_bonds": {"site_and_mechanism": "the group's H moves to a surface Si atom that is bonded to its site", "bonds_to_form": ["H147–Si16"], "bonds_to_break": ["Si145–H147"]}, "outcome": "One saddle was found on the path.", "values": [{"quantity": "barrier", "definition": "The energy of the saddle less that of the surface before the step. The path itself starts 0.16 eV above the latter, and no barrier between those two was calculated.", "eV": {"r²SCAN+rVV10": 1.02, "HSE06-D3(BJ)": 1.14, "rev-vdW-DF2": 0.75, "RPBE": 0.79}, "agreement": "The slab's 3 methods with dispersion span 0.39 eV, or 38% of r²SCAN+rVV10's value.", "zero_point_term_to_add_eV": {"r²SCAN+rVV10": -0.09}}, {"quantity": "reverse barrier", "definition": "The energy of the saddle less that of the path's end.", "eV": {"r²SCAN+rVV10": 0.9, "HSE06-D3(BJ)": 0.93, "rev-vdW-DF2": 0.77, "RPBE": 0.8}, "agreement": "The slab's 3 methods with dispersion span 0.16 eV, or 18% of r²SCAN+rVV10's value.", "zero_point_term_to_add_eV": {"r²SCAN+rVV10": -0.08}}, {"quantity": "reaction energy", "definition": "The energy of the path's end less that of the surface before the step. It's negative where the step releases energy. The product is the minimum in which this path ends, and may not be the lowest.", "eV": {"r²SCAN+rVV10": 0.11, "HSE06-D3(BJ)": 0.22, "rev-vdW-DF2": -0.02, "RPBE": -0.01}, "agreement": "The slab's 3 methods with dispersion lie on both sides of zero, and span 0.24 eV, or 218% of r²SCAN+rVV10's value.", "zero_point_term_to_add_eV": {"r²SCAN+rVV10": -0.01}}, {"quantity": "reaction energy to the lowest product found", "definition": "The same equation's energy, to the lowest product of a separate search over sites and conformers, which a learned potential proposed and DFT relaxed. No path to that product was calculated. This case's series take this value. Its route or site, before it relaxed: the group's H moves to a surface Si atom that is bonded to its site. In it Si16 is bonded to H147, Si28, Si32 and Si15; Si145 is bonded to H146, Si15, Si11 and Si27; H147 is bonded to Si16.", "eV": {"r²SCAN+rVV10": -0.42, "HSE06-D3(BJ)": -0.4, "rev-vdW-DF2": -0.58, "RPBE": -0.48}, "agreement": "The slab's 3 methods with dispersion agree on the sign, and span 0.18 eV, or 43% of r²SCAN+rVV10's value. RPBE, without dispersion, has the same sign as r²SCAN+rVV10."}], "rate_constants": {"about": "log₁₀ of rates in s⁻¹ over one saddle at one site, by harmonic transition-state theory. Each takes its method's energies, and r²SCAN+rVV10's quantum vibrations of the atoms that the zero-point terms cover, with those under 50 cm⁻¹ raised to that. The spread is that of the methods with dispersion. It isn't the whole error, since tunnelling, other paths, anharmonic motion and the other atoms' entropy are left out. None is given where a barrier is too low for the theory, or from a molecule that the method binds by under 3kT. They haven't been checked against measurements, and aren't rates of growth or etching.", "tables": [{"of": "From the surface before the step over the saddle.", "rates": [{"celsius": 400, "log10_per_second": {"r²SCAN+rVV10": 6.0, "HSE06-D3(BJ)": 5.0, "rev-vdW-DF2": 7.9, "RPBE": 7.6}, "spread_in_decades": 2.9}, {"celsius": 600, "log10_per_second": {"r²SCAN+rVV10": 7.6, "HSE06-D3(BJ)": 6.9, "rev-vdW-DF2": 9.1, "RPBE": 8.9}, "spread_in_decades": 2.2}, {"celsius": 800, "log10_per_second": {"r²SCAN+rVV10": 8.7, "HSE06-D3(BJ)": 8.1, "rev-vdW-DF2": 9.9, "RPBE": 9.7}, "spread_in_decades": 1.8}, {"celsius": 1000, "log10_per_second": {"r²SCAN+rVV10": 9.4, "HSE06-D3(BJ)": 8.9, "rev-vdW-DF2": 10.4, "RPBE": 10.2}, "spread_in_decades": 1.5}]}, {"of": "Backwards from the path's end over the saddle. ", "rates": [{"celsius": 400, "log10_per_second": {"r²SCAN+rVV10": 7.0, "HSE06-D3(BJ)": 6.8, "rev-vdW-DF2": 8.0, "RPBE": 7.8}, "spread_in_decades": 1.2}, {"celsius": 600, "log10_per_second": {"r²SCAN+rVV10": 8.5, "HSE06-D3(BJ)": 8.3, "rev-vdW-DF2": 9.2, "RPBE": 9.1}, "spread_in_decades": 0.9}, {"celsius": 800, "log10_per_second": {"r²SCAN+rVV10": 9.4, "HSE06-D3(BJ)": 9.3, "rev-vdW-DF2": 10.0, "RPBE": 9.9}, "spread_in_decades": 0.7}, {"celsius": 1000, "log10_per_second": {"r²SCAN+rVV10": 10.0, "HSE06-D3(BJ)": 9.9, "rev-vdW-DF2": 10.6, "RPBE": 10.4}, "spread_in_decades": 0.7}]}]}, "notes": ["The path was built on another form of the surface, to which the potential relaxed it. In DFT that lies 0.30 eV below the prepared one, whose place it takes as the reference.", "HSE06-D3(BJ)'s values are less sure, since the program warned of the surface before the step, the saddle and the path's end (dispersion reference change)."], "states": {"about": "All of these are r²SCAN+rVV10's, unless a key names another method. An atom's number is its place in the cell, and a bonded neighbour is any atom within about 1.3 times the sum of the covalent radii, which at a saddle can be a mere contact. Energies count from the surface before the step, with any arriving gas far away. An imaginary wavenumber is from DFT's curvature along a direction that the optimiser's model gave, so its size is a lower limit. Stiff vibrations are the harmonic ones above 1300 cm⁻¹, of the atoms around the reacting bonds alone. Bader's charges are left out where their basins were doubtful, and on a slab with covalent bonds between like atoms, where their signs can mislead. Löwdin's are on another scale, and are too positive by the electrons that their orbitals miss, as their mean shows. Atoms' moments are Hirshfeld's. A slab's gap and edges are those of the whole thin slab at its k-points, surface states and underside included, so they aren't the material's own. Those points omit Γ, so they can overstate even the slab's gap, and serve only to compare states. The dipole is the whole cell's, and is positive where its positive end is on top.", "in_order": [{"state": "the surface before the step", "is": "a minimum", "energy_eV": 0.0, "lengths_Å": {"H147–Si16": 4.49, "Si145–H147": 1.49}, "stiff_vibrations_per_cm": [2149, 2173], "bonded_neighbours_Å": {"Si16": "Si28 2.34, Si32 2.34, Si15 2.39", "Si145": "H147 1.49, H146 1.49, Si11 2.40, Si15 2.41", "H147": "Si145 1.49"}, "loewdin_charges_e": {"Si16": 0.05, "Si145": 0.35, "H147": -0.06, "mean of all atoms": 0.04}, "moments_muB": {"cell": 0.0, "Si16": -0.56, "Si12": 0.56}, "gap_eV": {"r²SCAN+rVV10": 0.54, "HSE06-D3(BJ)": 0.89}, "band_edges_from_the_vacuum_eV": {"r²SCAN+rVV10": {"highest_filled": -5.14, "lowest_empty": -4.6}, "HSE06-D3(BJ)": {"highest_filled": -5.29, "lowest_empty": -4.39}}, "dipole_e_Å": -0.16}, {"state": "the path's start", "is": "a minimum", "energy_eV": 0.16, "lengths_Å": {"H147–Si16": 4.33, "Si145–H147": 1.49}}, {"state": "the saddle", "is": "a saddle", "energy_eV": 1.02, "lengths_Å": {"H147–Si16": 1.74, "Si145–H147": 1.78}, "angles_deg": {"Si145–H147–Si16": 113}, "imaginary_wavenumber_per_cm": 521, "stiff_vibrations_per_cm": [2127], "bonded_neighbours_Å": {"Si16": "H147 1.74, Si28 2.33, Si15 2.37, Si32 2.41", "Si145": "H146 1.50, H147 1.78, Si15 2.40, Si11 2.42", "H147": "Si16 1.74, Si145 1.78"}, "loewdin_charges_e": {"Si16": 0.09, "Si145": 0.31, "H147": -0.04, "mean of all atoms": 0.04}, "gap_eV": {"r²SCAN+rVV10": 0.43, "HSE06-D3(BJ)": 0.69}, "dipole_e_Å": -0.13}, {"state": "the path's end", "is": "a minimum", "energy_eV": 0.11, "lengths_Å": {"H147–Si16": 1.49, "Si145–H147": 3.39}, "stiff_vibrations_per_cm": [2127, 2148], "bonded_neighbours_Å": {"Si16": "H147 1.49, Si28 2.32, Si32 2.33, Si15 2.37", "Si145": "H146 1.50, Si11 2.32, Si12 2.48, Si15 2.55", "H147": "Si16 1.49"}, "loewdin_charges_e": {"Si16": 0.17, "Si145": 0.26, "H147": -0.05, "mean of all atoms": 0.04}, "gap_eV": {"r²SCAN+rVV10": 0.65, "HSE06-D3(BJ)": 1.03}, "dipole_e_Å": -0.14, "other_bonds_since_the_reactants": "Si12–Si145 formed"}]}, "structures": {"about": "Positions in Å of the reacting groups and the atoms that hold them, with the vacuum along +z. The slab is periodic in its plane, so two bonded atoms may be printed a cell apart. The minima and saddles are r²SCAN+rVV10's.", "the path's start": "Si11 8.35 7.90 14.97; Si12 10.67 7.74 14.51; Si15 8.48 11.33 14.98; Si16 10.90 11.47 15.27; Si28 11.47 9.75 13.74; Si32 11.42 13.31 13.84; Si145 7.67 9.65 16.49; H146 6.18 9.58 16.40; H147 8.06 9.57 17.93", "the saddle": "Si11 8.38 7.88 15.02; Si12 10.69 7.76 14.65; Si15 8.39 11.36 14.93; Si16 10.76 11.42 14.98; Si28 11.47 9.66 13.62; Si32 11.48 13.42 13.84; Si145 8.98 9.67 16.52; H146 8.83 9.66 18.01; H147 10.60 10.39 16.37", "the path's end": "Si11 8.27 7.76 14.77; Si12 10.64 7.93 14.98; Si15 8.60 11.19 15.05; Si16 10.95 11.50 14.88; Si28 11.45 9.63 13.59; Si32 11.48 13.46 13.74; Si145 9.05 9.12 16.47; H146 9.05 9.00 17.96; H147 11.55 11.41 16.24"}, "notes_on_the_results": {"doubts": ["The program warned of the lowest product in HSE06-D3(BJ) (dispersion reference change)."]}, "run_times": ["relaxations with the learned potential PET-MAD and D3(BJ) (147 atoms): 71 s on 8 vCPUs (AMD EPYC).", "r²SCAN+rVV10 relaxation in our DFT code, with the learned potential PET-MAD choosing the steps, 6 runs (147 atoms): 55 to 297 s each on 16 vCPUs (AMD EPYC, Intel Xeon).", "r²SCAN+rVV10 single point in our DFT code, with a search for lower electronic states, 9 runs (147 atoms): 146 to 404 s each on 16 vCPUs (AMD EPYC, AMD EPYC 9755, Intel Xeon).", "search for the step's paths with the learned potential PET-MAD and D3(BJ) (147 atoms): 906 s on 16 vCPUs (AMD EPYC).", "r²SCAN+rVV10 search for saddles and their ends in our DFT code, with the learned potential PET-MAD choosing the steps (147 atoms): 1,059 s on 16 vCPUs (AMD EPYC).", "rev-vdW-DF2 single point in our DFT code, with a search for lower electronic states, 2 runs (147 atoms): 119 to 228 s each on 16 vCPUs (AMD EPYC, Intel Xeon).", "RPBE single point in our DFT code, with a search for lower electronic states, 2 runs (147 atoms): 49 to 86 s each on 16 vCPUs (AMD EPYC).", "HSE06-D3(BJ) single point in our DFT code, with a search for lower electronic states (147 atoms): 19 s on one H200.", "rev-vdW-DF2 single points on 2 structures in our DFT code, with a search for lower electronic states (147 atoms): 128 s on 16 vCPUs (AMD EPYC).", "RPBE single points on 2 structures in our DFT code, with a search for lower electronic states (147 atoms): 133 s on 16 vCPUs (AMD EPYC).", "HSE06-D3(BJ) single points on 2 structures in our DFT code, with a search for lower electronic states (147 atoms): 48 s on one H200.", "r²SCAN+rVV10 force constants by finite differences in our DFT code, 3 runs (147 atoms): 517 to 1,748 s each on 16 vCPUs (AMD EPYC, Intel Xeon).", "search for the lowest product with the learned potential PET-MAD and D3(BJ) (147 atoms): 654 s on 16 vCPUs (AMD EPYC).", "HSE06-D3(BJ) single point in our DFT code, with a search for lower electronic states (147 atoms): 1,170 s on 16 vCPUs (Intel Xeon)."]}